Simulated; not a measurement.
{"formula": "K2ZnSn", "space_group": "Cmcm", "property": "spin–orbit splittings at the band edges", "method": {"name": "r²SCAN with spin–orbit coupling", "program": "dft", "known_error": "In our tests on 11 semiconductors with no atom heavier than tellurium, r²SCAN's split-off energies were typically 5% under the measured ones (in Carrier and Wei, arXiv:cond-mat/0403409), while its gaps are usually too narrow, and its spin splittings have had only one test against measurement (Sakano et al., arXiv:1205.3005)."}, "notes": ["The bands, and so the gap, were made self-consistent with spin–orbit coupling, with no atom moved.", "The crystal has an inversion, which with time reversal keeps every level twofold, so no band's spins are split.", "Coordinates of k are in the reciprocal axes of the conventional cell."], "caution": "The crystal's structure or ground state is in some doubt; see the notes after the results.", "values": {"r²SCAN_gap_without_the_coupling_eV": 0.43, "r²SCAN_gap_with_the_coupling_eV": 0.43, "valence_top_at": "zone-boundary point k = (1, 0, 0)", "conduction_bottom_at": "near k = (0, 0.13, 0)", "valence_spin_splitting_meV": 0, "valence_spin_splitting_coefficient_α_eV_Å": 0, "conduction_spin_splitting_meV": 0, "conduction_spin_splitting_coefficient_α_eV_Å": 0}, "structure": {"cell": {"a": 10.882, "b": 8.205, "c": 6.358}, "sites": [["K", "8g", 0.1693, 0.3514, 0.25], ["Zn", "4a", 0, 0, 0], ["Sn", "4c", 0, 0.7513, 0.25]], "relaxed_in": "r²SCAN", "starting_structure": "a calculated one, made by putting other elements into a structure from the Materials Project or the Crystallography Open Database and relaxing it with the learned potential PET-OMat"}, "ground_state": {"method": "r²SCAN", "program": "dft", "energy_above_hull_meV_per_atom": 0, "magnetic_order": "none"}, "notes_on_the_results": {"notes": ["Without the coupling, neither edge is a threefold level that lies clear of the other bands, so no split-off energy is given.", "The remaining notes are on the crystal's structure and ground state.", "In r²SCAN, a gap as narrow as this crystal's is often half the real one, or less."]}, "run_times": {"this_property": ["r²SCAN+SOC single point with band energies (8 atoms, 75 k-points, with a search for the band edges over many further k-points): 7 s on 16 vCPUs (AMD EPYC)."]}}